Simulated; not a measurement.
{"formula": "WRuIr2", "space_group": "Ama2", "property": "Mössbauer parameters", "of": {"nucleus": "193Ir"}, "method": {"name": "r²SCAN", "program": "dft", "known_error": "These runs use's own PAW data, which differ from the ground state's."}, "notes": ["Spin–orbit coupling is left out, which can move the gradients at and beside W and Ir. In our tests it moved some heavy elements' by next to nothing, and Bi's in Bi₂Se₃ by over half."], "structure": {"cell": {"a": 4.373, "b": 9.494, "c": 5.502}, "sites": [["W", "4b", 0.25, 0.1652, 0], ["Ru", "4b", 0.25, 0.4176, 0.2528], ["Ir", "4b", 0.25, 0.1664, 0.5031], ["Ir", "4b", 0.25, 0.4172, 0.7539]], "relaxed_in": "r²SCAN", "starting_structure": "a calculated one from the Open Quantum Materials Database"}, "values": {"sites": {"Ir1": {"isomer_shift_mm_per_s": 0.78, "quadrupole_splitting_mm_per_s": -1.35, "Vzz_1e21_V_per_m2": -8.58, "asymmetry": 0.32, "Vzz_axis": "along a"}, "Ir2": {"isomer_shift_mm_per_s": 0.67, "quadrupole_splitting_mm_per_s": -1.16, "Vzz_1e21_V_per_m2": -7.24, "asymmetry": 0.51, "Vzz_axis": "along a"}}, "mean_isomer_shift_mm_per_s": 0.73}, "ground_state": {"method": "r²SCAN", "program": "dft", "energy_above_hull_meV_per_atom": 16, "magnetic_order": "none"}, "notes_on_the_results": {"notes": ["The parameters are for atoms at rest. Velocities are for the γ ray of 73 keV. The splitting has the sign of eQVzz, for the ground level's tabulated quadrupole moment Q of +751 mb (Stone, IAEA, INDC(NDS)-0833, 2021). A site's number counts its element's sites in the structure's order.", "By Löwdin's projections in the DFT code, Ir1's d orbitals hold 7.85 electrons, and dxy + dx²−y² − (dxz + dyz)/2 − dz² is 0.00, with z along the axis of Vzz; Ir2's d orbitals hold 7.85 electrons, and dxy + dx²−y² − (dxz + dyz)/2 − dz² is +0.02, with z along the axis of Vzz. These counts move charge from anions to cations, so they compare only between sites with like neighbours, and to about 0.03 electron. A positive imbalance makes Vzz more positive, but uneven p orbitals, which aren't counted, often outweigh it.", "The isomer shift is against Ir metal, from the density at the nucleus by a straight line that is fitted to the measured shifts of 7 sites. So few sites make the known error itself unsure, and five of them are complex ions, which we calculated in salts of our own choice.", "The remaining notes are on the crystal's structure and ground state.", "The crystal lies 16 meV per atom above another structure of this formula, one built by analogy with a form of WOsIr₂, in space group Cmcm."]}, "run_times": {"this_property": ["r²SCAN single point with electric field gradients (8 atoms, 3,744 k-points): 4.6 min on 4 vCPUs (Intel Xeon).", "r²SCAN single point with electric field gradients on a coarser k-mesh as a check (8 atoms, 1,728 k-points): 2.0 min on 4 vCPUs (Intel Xeon).", "r²SCAN single point (8 atoms, 768 k-points): 79 s on 4 vCPUs (Intel Xeon).", "Together these used 32 vCPU-minutes."]}}